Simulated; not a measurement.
{"formula": "PbVO2(SeO3)F", "space_group": "Pbca", "property": "the band gap in LAK, TASK, mTASK or HLE17, semilocal stand-ins for a hybrid", "method": {"name": "a meta-GGA made for gaps, starting from the crystal as relaxed in r²SCAN", "program": "VASP 6.6.1", "settings": {"functional": "HLE17"}, "run_in": "HLE17", "in_general": "Each meta-GGA is self-consistent on the ground state's structure and magnetic order, without spin–orbit coupling. Against measured gaps, our mean signed errors for s–p semiconductors and for insulators over 4.5 eV were: TASK +0.1 and −0.5 eV, mTASK +0.4 and +0.5, LAK −0.2 and −2.4, HLE17 −0.3 and −1.7, and r²SCAN −0.6 and −2.5. All were low for oxides with empty d shells, and TASK averaged −0.7 in oxides and fluorides. VASP gives the levels, and our own scripts find the band edges. Any check in GPAW calls Libxc through a wrapper of our own for LAK and HLE17, and makes some of its PAW files afresh.", "caveats": ["HLE17's authors scaled its exchange and correlation empirically, partly to match semiconductors' measured band gaps, and this crystal may have been among those used."]}, "structure": {"cell": {"a": 8.159, "b": 12.974, "c": 9.848}, "sites": [["Pb", "8c", 0.1463, 0.1744, 0.2387], ["V", "8c", 0.0821, 0.5969, 0.9492], ["Se", "8c", 0.1733, 0.5884, 0.5517], ["O", "8c", 0.0463, 0.016, 0.3732], ["O", "8c", 0.1323, 0.6074, 0.3873], ["O", "8c", 0.139, 0.1515, 0.5669], ["O", "8c", 0.1766, 0.6676, 0.8386], ["O", "8c", 0.2313, 0.0409, 0.055], ["F", "8c", 0.0974, 0.7011, 0.0999]], "relaxed_in": "r²SCAN", "starting_structure": "a measured one from the Crystallography Open Database"}, "values": {"band_gap_in_HLE17_in_eV": 2.74, "excess_of_the_least_direct_gap_over_the_band_gap_in_HLE17_in_eV": 0}, "notes_on_the_results": {"notes": ["Band gap in HLE17, by VASP, on the structure that r²SCAN gave: 2.74 eV, direct, at Γ.", "Band gap in r²SCAN itself, by our DFT code in the ground state: 3.01 eV, direct, at Γ."]}, "run_times": {"this_calculation": ["VASP, HLE17 ground state and band-edge search (72 atoms, 12 k-points): 4.3 h on 16 vCPUs (Intel Xeon)."]}}